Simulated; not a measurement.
{"material": "amorphous SiO₂/largely crystalline HfO₂ with an oxide layer of 50% Ac and 50% Tl, at 3.6×10¹⁴ cations/cm²", "family": "thinner and thicker dipole layers between amorphous silica and largely crystalline hafnia", "design": {"dopant": "Ac", "codopant": "Tl", "share": 50, "cations": 4}, "added_cations_1e14_per_cm2": {"Ac": 1.81, "Tl": 1.81}, "method": "Learned potentials made this structure. NEP89 quenched the two films, and PET-MAD relaxed them, and then, with every mass set to 25 u, melted the middle of the stack at 5000 K, held it at 3200 K for 4.5 ps, cooled it to 1400 K in 9 ps and then to 100 K, and relaxed it. r²SCAN at 500 eV (PAW, Γ point, dipole correction) then relaxed it for up to 12 steps, towards 0.12 eV/Å. Atoms tagged 0 stayed where the potentials put them, and those tagged 2 moved as one body. The undoped stacks' and crystalline oxides' values were calculated beforehand in the DFT code, with the same PAW files. A threshold shift is the vacuum step of a blank, which is the same stack with a layer of HfO₂, less this stack's. The blank's layer has as many cations as this one. What HSE06 adds to the blank is taken from a blank with eight. No cell was tested for whether bonds still join the silica to the hafnia.", "check_against_measurements": "At this dose the method failed its check. With La, Al and Y, mean shifts from the blank were 0.165 V off, where predicting no shift gives 0.166, though the three came out in the measured order. From the stack with no layer, which wasn't the check's zero, they were 0.05 V off. The measured values were interpolated or scaled from other doses, and the other elements and quantities are unchecked at this one. No measured shift was compared for Ac. No measured shift was compared for Tl.", "limits": "There is no silicon channel, gate metal or fixed charge, and the layer was put at the interface by hand. The potentials have no explicit long-range electrostatics. PET-MAD's energies favour large dipoles more than r²SCAN's do, so it probably exaggerates differences between layers. The slab's free faces can set its gap. The melt's height is fixed by an assumed volume for each oxide, which the added thickness mostly repeats.", "note": "This is one small glass. Its step scatters from glass to glass by 0.6 to 1.2 V, depending on the layer, so only the mean of many is a prediction. A state's shares are as the DFT code divides it among the atoms, and another division would give other shares.", "zero_of_the_shifts": "The blank only adds HfO₂ to HfO₂, which should shift nothing, yet its vacuum step lies 0.21 ± 0.05 V from that of the stack with no layer, for an unknown cause. So the zero of these shifts is unsure by about that much, and those from the blank were mostly more negative than the measured ones.", "threshold_shift_of_all_cells_V": {"mean": -0.551, "standard_error": 0.073, "cells": 127, "mean_from_the_stack_with_no_layer": -0.332}, "r2SCAN": {"vacuum_step_hafnia_less_silica_eV": -1.234, "slab_gap_eV": 3.691, "highest_filled_state_shares": {"Si": 0.01, "O": 0.85, "Hf": 0.03, "Ac": 0.02, "Tl": 0.09}, "lowest_empty_state_shares": {"Si": 0.01, "O": 0.37, "Hf": 0.06, "Ac": 0.06, "Tl": 0.49}, "threshold_shift_V": -0.458, "largest_force_left_eV_per_angstrom": 0.658, "dopants": {"Ac": {"effective_coordination_number": 4.73, "oxygen_bond_angstrom": 2.485, "share_of_its_oxygens_on_Si": 0.44, "share_of_its_oxygens_on_Hf": 0.67}, "Tl": {"effective_coordination_number": 4.48, "oxygen_bond_angstrom": 2.761, "share_of_its_oxygens_on_Si": 0.7, "share_of_its_oxygens_on_Hf": 0.5}}, "Si_O_Si_bridges": 44, "oxygens_on_one_Si": 8, "O_O_bonds": 0}, "structure_from_the_learned_potentials": {"cell_angstrom": [10.5, 10.5, 28.0], "elements": "Si Si O O O Si O Si Si O O Si O O Si O O O O O O Si O O Si Si Si Si O O O Si O O O O Si O Si O O O O O Si O O O Si O O Si O Si O O Si O O O Si O Si O O O O O Si O Si O Hf O Hf O O O O O O O O O Hf Hf Hf Hf O O O O O O O Hf Hf Hf O O O O O Hf Hf O O O O Hf O Hf O O O Hf O Hf Hf O Hf O O Hf O O O O Hf Hf Hf O Hf O O O O O Hf O Hf O O O Ac O O Tl O Ac Tl O", "tags": "11010011101110000100101101000010011000100000001101111100010111110011101111111111112121212122211211222122222122221212212212121221212111212111122211111111", "positions_angstrom": [[0.696, 5.152, 15.016], [5.782, 7.546, 9.48], [6.332, 1.3, 5.146], [3.474, 4.645, 11.678], [5.314, 8.679, 8.353], [4.929, 1.329, 5.999], [4.266, 2.092, 11.573], [7.547, 3.527, 10.422], [8.595, 1.041, 11.616], [9.841, 3.925, 6.873], [5.972, 3.964, 10.643], [8.865, 4.991, 12.967], [10.251, 4.581, 13.752], [1.359, 10.039, 5.392], [8.41, 9.022, 7.34], [3.289, 8.158, 5.572], [5.456, 6.79, 6.369], [8.524, 4.153, 11.591], [3.045, 9.826, 7.585], [9.927, 9.384, 6.911], [4.487, 6.674, 9.98], [8.284, 3.799, 7.334], [2.07, 1.266, 10.489], [8.29, 1.053, 13.179], [10.483, 0.13, 6.037], [10.44, 7.286, 11.94], [7.74, 1.018, 5.92], [6.879, 6.454, 7.063], [4.402, 2.863, 6.079], [0.426, 1.409, 6.908], [10.076, 1.458, 11.057], [3.821, 6.833, 6.352], [3.861, 0.31, 5.309], [5.574, 4.654, 15.592], [9.073, 7.5, 14.857], [8.003, 7.577, 6.735], [0.567, 2.962, 7.299], [3.082, 6.84, 7.83], [0.809, 2.283, 10.396], [7.867, 2.301, 6.906], [8.279, 9.181, 8.932], [9.19, 0.723, 5.166], [6.716, 6.516, 8.683], [3.444, 5.372, 5.725], [4.472, 10.071, 8.358], [1.948, 3.514, 6.724], [7.61, 4.936, 13.949], [4.282, 0.002, 9.892], [2.856, 9.693, 5.955], [9.103, 6.517, 12.464], [7.592, 1.909, 10.655], [3.469, 5.822, 8.983], [6.797, 8.03, 10.699], [5.98, 5.06, 14.104], [8.104, 3.951, 8.926], [0.556, 2.949, 8.917], [3.469, 4.04, 6.675], [1.215, 6.253, 11.844], [7.447, 10.14, 6.702], [9.738, 7.852, 10.561], [4.777, 3.623, 11.723], [0.393, 8.496, 12.904], [1.94, 4.938, 11.196], [1.986, 4.198, 15.36], [3.98, 4.497, 8.18], [5.157, 0.792, 7.533], [2.09, 5.4, 9.667], [8.352, 9.9, 11.417], [3.484, 0.71, 11.123], [7.414, 4.981, 6.638], [8.328, 8.648, 10.404], [1.397, 6.598, 14.681], [7.664, 6.669, 18.771], [10.23, 5.257, 16.311], [5.777, 8.86, 17.015], [3.996, 2.464, 16.938], [0.545, 8.233, 17.136], [5.372, 3.822, 13.194], [7.135, 10.28, 17.142], [9.789, 0.23, 18.394], [4.353, 4.84, 17.962], [9.418, 2.888, 19.226], [2.309, 9.645, 22.846], [5.744, 7.612, 19.03], [2.307, 2.96, 21.32], [2.508, 3.89, 17.298], [5.806, 8.209, 21.326], [8.892, 9.429, 17.347], [4.057, 6.806, 20.84], [5.628, 2.569, 19.045], [9.308, 9.641, 22.851], [7.557, 9.328, 21.033], [2.306, 1.584, 22.793], [9.231, 8.101, 19.135], [4.407, 10.09, 17.892], [4.059, 0.295, 22.418], [0.298, 8.314, 14.971], [9.18, 3.968, 17.552], [2.307, 6.835, 22.796], [0.557, 9.328, 21.03], [0.56, 6.807, 20.839], [7.525, 7.74, 17.095], [0.557, 4.078, 21.028], [5.807, 2.961, 21.32], [7.558, 0.294, 22.419], [2.305, 4.393, 22.847], [7.556, 6.808, 20.84], [1.986, 5.604, 18.291], [4.056, 1.557, 20.836], [7.558, 5.544, 22.419], [0.56, 1.556, 20.835], [9.308, 2.96, 21.32], [7.204, 4.9, 18.076], [5.809, 4.389, 22.849], [3.912, 7.674, 17.011], [4.057, 5.544, 22.421], [7.559, 1.556, 20.836], [2.496, 9.192, 17.342], [0.558, 5.544, 22.418], [9.308, 6.831, 22.793], [0.51, 1.64, 18.784], [4.058, 4.079, 21.032], [2.31, 8.023, 19.154], [9.308, 8.21, 21.324], [2.085, 0.438, 18.179], [4.06, 9.331, 21.029], [9.307, 1.58, 22.789], [1.09, 3.583, 11.355], [2.308, 8.211, 21.323], [4.02, 1.416, 18.708], [0.558, 0.295, 22.416], [9.519, 9.924, 15.487], [3.901, 6.576, 18.705], [9.472, 5.6, 18.82], [5.807, 9.638, 22.854], [2.244, 9.33, 15.351], [9.308, 4.391, 22.848], [2.437, 2.777, 19.168], [5.976, 3.565, 17.216], [7.794, 2.911, 16.601], [0.476, 6.876, 18.691], [5.808, 1.579, 22.788], [7.558, 4.079, 21.03], [5.805, 6.83, 22.795], [3.621, 8.076, 13.706], [0.607, 2.982, 17.297], [5.466, 6.52, 13.628], [9.829, 1.847, 14.828], [5.509, 9.022, 15.036], [7.659, 8.966, 13.907], [3.145, 1.642, 14.443], [3.431, 10.163, 12.341]]}, "structure_after_r2SCAN": {"cell_angstrom": [10.5, 10.5, 28.0], "elements": "Si Si O O O Si O Si Si O O Si O O Si O O O O O O Si O O Si Si Si Si O O O Si O O O O Si O Si O O O O O Si O O O Si O O Si O Si O O Si O O O Si O Si O O O O O Si O Si O Hf O Hf O O O O O O O O O Hf Hf Hf Hf O O O O O O O Hf Hf Hf O O O O O Hf Hf O O O O Hf O Hf O O O Hf O Hf Hf O Hf O O Hf O O O O Hf Hf Hf O Hf O O O O O Hf O Hf O O O Ac O O Tl O Ac Tl O", "tags": "11010011101110000100101101000010011000100000001101111100010111110011101111111111112121212122211211222122222122221212212212121221212111212111122211111111", "positions_angstrom": [[-0.014, 5.179, 15.187], [5.763, 7.54, 9.476], [6.332, 1.3, 5.146], [3.345, 4.55, 11.557], [5.314, 8.679, 8.353], [4.929, 1.329, 5.999], [4.297, 2.044, 11.474], [7.404, 3.597, 10.373], [8.537, 1.174, 11.546], [9.841, 3.925, 6.873], [5.811, 3.996, 10.467], [8.462, 5.048, 13.042], [9.668, 4.384, 13.97], [1.359, 10.039, 5.392], [8.41, 9.022, 7.34], [3.289, 8.158, 5.572], [5.456, 6.79, 6.369], [8.19, 4.277, 11.625], [3.045, 9.826, 7.585], [9.927, 9.384, 6.911], [4.471, 6.653, 9.961], [8.284, 3.799, 7.334], [2.028, 1.34, 10.499], [8.374, 1.459, 13.112], [10.483, 0.13, 6.037], [10.328, 7.314, 12.049], [7.74, 1.018, 5.92], [6.879, 6.454, 7.063], [4.402, 2.863, 6.079], [0.426, 1.409, 6.908], [10.011, 1.478, 10.952], [3.821, 6.833, 6.352], [3.861, 0.31, 5.309], [5.028, 4.398, 15.484], [8.286, 8.323, 14.475], [8.003, 7.577, 6.735], [0.567, 2.962, 7.299], [3.082, 6.84, 7.83], [0.761, 2.326, 10.393], [7.867, 2.301, 6.906], [8.279, 9.181, 8.932], [9.19, 0.723, 5.166], [6.716, 6.516, 8.683], [3.444, 5.372, 5.725], [4.472, 10.071, 8.358], [1.948, 3.514, 6.724], [7.121, 5.28, 13.92], [4.209, -0.021, 9.88], [2.856, 9.693, 5.955], [9.114, 6.462, 12.632], [7.492, 1.987, 10.598], [3.434, 5.818, 8.987], [6.719, 8.087, 10.681], [5.486, 5.078, 14.081], [8.104, 3.951, 8.926], [0.556, 2.949, 8.917], [3.469, 4.04, 6.675], [1.16, 6.306, 11.88], [7.447, 10.14, 6.702], [9.605, 7.946, 10.719], [4.678, 3.602, 11.577], [0.363, 8.525, 12.984], [1.821, 4.986, 11.16], [1.334, 4.316, 15.548], [3.98, 4.497, 8.18], [5.157, 0.792, 7.533], [2.008, 5.461, 9.636], [8.17, 10.072, 11.434], [3.418, 0.716, 11.097], [7.414, 4.981, 6.638], [8.222, 8.763, 10.476], [0.517, 6.658, 14.841], [6.96, 6.771, 18.887], [9.457, 5.301, 16.424], [5.121, 8.968, 17.028], [3.252, 2.563, 17.08], [-0.214, 8.302, 17.195], [5.256, 3.782, 13.059], [6.584, 10.339, 16.736], [8.909, 0.297, 18.684], [3.624, 4.993, 17.948], [8.723, 2.995, 19.344], [1.562, 9.75, 22.954], [5.018, 7.695, 19.143], [1.56, 3.066, 21.429], [1.764, 3.98, 17.477], [5.06, 8.315, 21.435], [8.33, 9.52, 17.398], [3.31, 6.912, 20.949], [4.863, 2.666, 19.17], [8.562, 9.746, 22.959], [6.81, 9.434, 21.142], [1.56, 1.69, 22.901], [8.533, 8.192, 19.261], [3.756, 10.236, 17.915], [3.312, 0.401, 22.526], [-0.343, 8.504, 14.928], [8.432, 4.019, 17.654], [1.561, 6.94, 22.904], [-0.189, 9.434, 21.139], [-0.187, 6.913, 20.948], [6.884, 7.877, 17.25], [-0.19, 4.184, 21.136], [5.06, 3.067, 21.429], [6.812, 0.4, 22.527], [1.558, 4.499, 22.956], [6.809, 6.914, 20.948], [1.253, 5.671, 18.484], [3.309, 1.663, 20.945], [6.811, 5.65, 22.528], [-0.187, 1.662, 20.943], [8.561, 3.066, 21.429], [6.471, 5.037, 18.113], [5.062, 4.495, 22.958], [3.226, 7.795, 17.108], [3.31, 5.65, 22.53], [6.812, 1.662, 20.944], [1.804, 9.284, 17.399], [-0.189, 5.65, 22.527], [8.561, 6.937, 22.902], [-0.262, 1.665, 18.876], [3.311, 4.184, 21.141], [1.583, 8.123, 19.237], [8.561, 8.316, 21.433], [1.36, 0.495, 18.304], [3.314, 9.436, 21.138], [8.561, 1.686, 22.898], [0.921, 3.658, 11.342], [1.562, 8.316, 21.432], [3.267, 1.489, 18.824], [-0.188, 0.401, 22.525], [9.245, 10.306, 15.749], [3.181, 6.696, 18.805], [8.742, 5.685, 18.926], [5.06, 9.744, 22.963], [1.54, 9.445, 15.45], [8.561, 4.497, 22.956], [1.659, 2.86, 19.28], [5.265, 3.65, 17.346], [7.04, 2.898, 16.828], [-0.262, 6.968, 18.798], [5.062, 1.684, 22.896], [6.811, 4.184, 21.139], [5.058, 6.935, 22.904], [3.054, 8.211, 13.723], [-0.16, 2.953, 17.325], [4.611, 6.367, 13.715], [10.44, 1.745, 14.549], [4.827, 9.145, 15.122], [7.039, 10.255, 14.334], [3.344, 2.391, 14.428], [3.314, 10.222, 12.335]]}, "run_times": ["melt and quench of 2 cells with the learned potential PET-MAD, 64 runs (152 atoms): 2,760 to 8,044 s each on 4 vCPUs (AMD EPYC).", "r²SCAN relaxation, 127 runs (152 atoms): 263 to 1,882 s each on 16 vCPUs (AMD EPYC, Intel Xeon).", "HSE06 single point, 4 runs (152 atoms): 665 to 1,235 s each on 16 vCPUs (AMD EPYC, Intel Xeon)."]}